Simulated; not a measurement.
{"formula": "KN3", "space_group": "I4/mcm", "property": "Bader charges", "method": {"name": "r²SCAN, with Bader's analysis of the density", "program": "our DFT code", "known_error": "In our tests on over 100 crystals, our DFT code's and VASP's mean charges of an element differed by 0.01 e in the median, and by about 0.3 e at most, in perchlorates, where our DFT code's match a calculation with all the electrons."}, "notes": ["Sites are numbered by element in the order of the structure's list, and are given only where an element's atoms differ by 0.05 e or more.", "A Bader charge is not an oxidation state: in a salt it's usually smaller, and in an alloy it also counts how the atoms share the space.", "Our own script averages the atoms' charges, and gives any maximum of the density on a bond between two like atoms of a non-metal or metalloid to those atoms.", "The remaining notes are on the crystal's structure and ground state.", "r²SCAN makes azides too stable beside N₂. So an azide can seem stable though the real one would release energy by giving off N₂.", "The gap in r²SCAN is typically 20 to 30% too narrow, by our tests."], "values": {"mean_charges_e": {"K": 0.86, "N": -0.29}, "charges_of_unlike_sites_e": {"N1": -0.25, "N2": -0.31}, "mean_basin_volumes_Å3": {"K": 19.7, "N": 15.2}}, "structure": {"cell": {"a": 6.101, "c": 7.018}, "sites": [["K", "4a", 0, 0, 0.25], ["N", "4d", 0, 0.5, 0], ["N", "8h", 0.1363, 0.6363, 0]], "relaxed_in": "r²SCAN", "starting_structure": "a measured one from the Crystallography Open Database"}, "ground_state": {"method": "r²SCAN", "program": "our DFT code", "energy_above_hull_meV_per_atom": 0, "magnetic_order": "none"}, "run_times": {"this_property": ["Our DFT code, r²SCAN single point with Bader charges (8 atoms, 7×7×7 k-mesh): 6 s on 4 vCPUs (AMD EPYC)."]}}